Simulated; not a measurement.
{"formula": "BaZnP14", "space_group": "Pnma", "property": "relaxed structure and formation energy", "method": {"name": "r²SCAN", "program": "dft", "known_error": "On compounds other than oxides and halides in our tests, it missed measured formation enthalpies by 0.06 eV per atom and volumes by 1.6% on average. Its competing phases and elements may have used any of our builds. Put on one zero, their energies agreed within 0.13 meV per atom in nine of ten, but about one magnetic run in fifty ended in another state."}, "notes": ["A learned potential took the relaxation's first steps, and DFT finished it. No distortion of lower symmetry was looked for, except any that an order of spins or orbitals brings, so the crystal may be unstable against one.", "The hull is built from a list of measured and predicted phases of these elements, in the same method. Most of those were relaxed by a learned potential and then loosely by DFT, which in a few left the potential's cell as it was.", "A label such as P1 counts that element's sites, in the structure's order.", "The formation energy is relative to bcc Ba, hcp Zn and black P (measured enthalpies usually start from red P or else from white P, which lies higher).", "Our list of phases has no other structure of this formula, so none was compared.", "The gap in r²SCAN is typically 20 to 30% too narrow, by our tests."], "caution": "Some of these results are doubtful; see the notes after them.", "values": {"formation_energy_eV_per_atom": -0.3, "energy_above_hull_meV_per_atom": 0, "cohesive_energy_eV_per_atom": 3.48, "band_gap_eV": 1.34, "density_g_per_cm3": 3.06, "volume_Å3_per_atom": 21.6, "magnetic_order": "none", "dimensions_of_bonding": 3, "is_polar": false, "nearest_neighbours_Å": {"P–P": 2.18, "Zn–P": 2.42, "Ba–P": 3.21}, "neighbours": {"Ba": "11 P at 3.21 to 3.78 Å [1 more P at 4.05 Å]", "Zn": "4 P (3 at 2.42 and 1 at 2.45 Å) [ZnP₄, with angles of 101, 102 and 123°]", "P1": "3 P at 2.22 Å", "P2, P4 and P8": "2 P at 2.18 to 2.22 Å, 1 Zn at 2.42 to 2.45 Å and 1 Ba at 3.21 to 3.28 Å", "P3, P5 and P9": "3 P at 2.18 to 2.22 Å and 1 Ba at 3.30 to 3.59 Å", "P6": "3 P (1 at 2.21, 1 at 2.22 and 1 at 2.31 Å) and 1 Ba at 3.78 Å", "P7": "3 P (2 at 2.22 and 1 at 2.31 Å)"}, "lowest_mixture_of_other_formulas": [{"formula": "BaP10", "space_group": "Cmc2_1", "share_of_atoms": 0.688, "formation_energy_eV_per_atom": -0.342, "structure_is_from": "the Materials Project"}, {"formula": "ZnP2", "space_group": "P4_32_12", "share_of_atoms": 0.188, "formation_energy_eV_per_atom": -0.331, "structure_is_from": "the Materials Project"}, {"formula": "P", "share_of_atoms": 0.125}], "energy_above_that_mixture_meV_per_atom": -3}, "structure": {"cell": {"a": 12.917, "b": 9.882, "c": 10.828}, "sites": [["Ba", "4c", 0.206, 0.25, 0.056], ["Zn", "4c", 0.3248, 0.25, 0.4938], ["P", "4c", 0.0636, 0.25, 0.7225], ["P", "4c", 0.1797, 0.25, 0.3519], ["P", "4c", 0.4218, 0.25, 0.8932], ["P", "4c", 0.4707, 0.25, 0.3487], ["P", "8d", 0.033, 0.0782, 0.8493], ["P", "8d", 0.0651, 0.5873, 0.7158], ["P", "8d", 0.0786, 0.0804, 0.4111], ["P", "8d", 0.1344, 0.5593, 0.1259], ["P", "8d", 0.1719, 0.5802, 0.3211]], "relaxed_in": "r²SCAN", "before_relaxation": {"source": "a guess, made by putting other elements into another crystal's structure, and relaxing or resizing it with learned potentials", "space_group": "Pnma", "cell": {"a": 12.918, "b": 9.895, "c": 10.963}, "sites": [["Ba", "4c", 0.2089, 0.25, 0.0548], ["Zn", "4c", 0.3265, 0.25, 0.4913], ["P", "4c", 0.06, 0.25, 0.7258], ["P", "4c", 0.184, 0.25, 0.3488], ["P", "4c", 0.4166, 0.25, 0.8863], ["P", "4c", 0.4729, 0.25, 0.3494], ["P", "8d", 0.0306, 0.0779, 0.8506], ["P", "8d", 0.0606, 0.5872, 0.7187], ["P", "8d", 0.0835, 0.0795, 0.4042], ["P", "8d", 0.1363, 0.5603, 0.1212], ["P", "8d", 0.1762, 0.5805, 0.3133]]}}, "notes_on_the_results": {"notes": ["Through its 11 P, Ba shares corners with 4 Zn. Through its 4 P, Zn shares corners with 4 Ba.", "The relaxed crystal is itself among the listed phases, one built by analogy with a form of ZnPbP₁₄.", "No moments survive from a start with parallel spins.", "Whether the band gap is direct is left open, since the calculated cell is nearly 3 copies of a smaller one, whose bands it folds together."]}, "run_times": {"relaxation_and_ground_state": ["The learned potential PET-MAD, first guess at the structure, which DFT may not use (64 atoms): 12 s on 4 vCPUs (AMD EPYC).", "r²SCAN single point, 2 runs (64 atoms): 17 s (36 k-points) and 20 s (8 k-points, spin-polarised) on 16 vCPUs (AMD EPYC).", "r²SCAN relaxation (64 atoms, 8 k-points, 9 steps): 26 s on 16 vCPUs (AMD EPYC).", "r²SCAN single point with band energies, 5 runs (64 atoms, 8 k-points): from 28 s (bands at 25 k-points) to 51 s (bands at 47 k-points) on 16 vCPUs, summing to 3.0 min.", "Together these used 65 vCPU-minutes."]}}